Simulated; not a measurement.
{"formula": "Sc5CoRh2", "space_group": "Pbam", "property": "relaxed structure and formation energy", "method": {"name": "r²SCAN", "program": "dft", "known_error": "On magnetic metals in our tests, it missed measured formation enthalpies by 0.08 eV per atom and volumes by 2% on average. Its competing phases and elements may have used any of our builds. Put on one zero, their energies agreed within 0.13 meV per atom in nine of ten, but about one magnetic run in fifty ended in another state."}, "notes": ["A learned potential took the relaxation's first steps, and DFT finished it. No distortion of lower symmetry was looked for, except any that an order of spins or orbitals brings, so the crystal may be unstable against one.", "The hull is built from a list of measured and predicted phases of these elements, in the same method. Most of those were relaxed by a learned potential and then loosely by DFT, which in a few left the potential's cell as it was.", "In our tests the cohesive energies of 22 transition metals missed by 0.4 eV per atom on average, and a compound carries its elements' errors in proportion.", "The states at the Fermi level are averaged over about 0.1 eV.", "A label such as Sc1 counts that element's sites, in the structure's order.", "The formation energy is relative to hcp Sc (ferromagnetic in r²SCAN, unlike the real metal; the moments lower that metal by about 40 meV per Sc atom), ferromagnetic fcc Co (lower in r²SCAN than its usual form) and fcc Rh.", "Our list of phases has no other structure of this formula, so none was compared.", "r²SCAN puts the magnetic metals Cr, Fe and Co too low in energy beside many of their compounds, so one that has been made can seem unstable, most of all where that element is among its competing phases. In our tests, the formation energies of CoSb, Co₂P, Zr₂Co, HfCo₂, FeGe, FeSi and Cr₃Si lay about 0.1 to 0.2 eV per atom above measured ones, but those of Pt's alloys with Cr or Fe (CrPt₃, FePt, FePt₃ and Fe₃Pt) lay about as far below.", "r²SCAN can give a metal moments that are too large, or that the real one lacks, and can choose the wrong order."], "caution": "Some of these results are doubtful; see the notes after them.", "structure": {"cell": {"a": 5.786, "b": 11.095, "c": 4.493}, "sites": [["Sc", "2a", 0, 0, 0], ["Sc", "4g", 0.1518, 0.2833, 0], ["Sc", "4h", 0.1678, 0.612, 0.5], ["Co", "2c", 0, 0.5, 0], ["Rh", "4h", 0.1644, 0.8798, 0.5]], "relaxed_in": "r²SCAN", "before_relaxation": {"source": "a calculated one from the Alexandria database", "space_group": "Pbam", "cell": {"a": 5.802, "b": 11.051, "c": 4.518}, "sites": [["Sc", "2a", 0, 0, 0], ["Sc", "4g", 0.1465, 0.2831, 0], ["Sc", "4h", 0.1675, 0.6114, 0.5], ["Co", "2c", 0, 0.5, 0], ["Rh", "4h", 0.1623, 0.8783, 0.5]]}}, "values": {"formation_energy_eV_per_atom": -0.59, "energy_above_hull_meV_per_atom": 38, "cohesive_energy_eV_per_atom": 5.06, "band_gap_eV": 0.0, "states_at_fermi_level_per_eV_per_atom": 0.42, "unenhanced_sommerfeld_coefficient_mJ_per_K2_per_mol_of_atoms": 0.98, "density_g_per_cm3": 5.64, "volume_Å3_per_atom": 18.03, "magnetic_order": "antiferromagnetic", "kind_of_order_is_decided_in_this_method": false, "net_moment_μB_per_formula_unit": 0.0, "dimensions_of_bonding": 3, "is_polar": false, "nearest_neighbours_Å": {"Sc–Co": 2.56, "Sc–Rh": 2.71}, "neighbours": {"Sc1": "4 Rh at 2.78 Å, 2 Co at 2.89 Å and 8 Sc (2 at 3.14, 4 at 3.21 and 2 at 3.26 Å)", "Sc2": "1 Co at 2.56 Å, 4 Rh (2 at 2.71 and 2 at 3.42 Å) and 8 Sc at 2.99 to 3.26 Å", "Sc3": "2 Co at 2.74 Å, 4 Rh at 2.75 to 2.97 Å and 7 Sc at 3.12 to 3.21 Å", "Co": "8 Sc (2 at 2.56, 4 at 2.74 and 2 at 2.89 Å)", "Rh": "10 Sc (8 at 2.71 to 2.97 and 2 at 3.42 Å), 2 Co at 3.26 Å and 1 Rh at 3.28 Å"}, "lowest_mixture_of_other_formulas": [{"formula": "Sc11Rh4", "space_group": "Fm-3m", "share_of_atoms": 0.536, "formation_energy_eV_per_atom": -0.601, "structure_is_by_analogy": true}, {"formula": "Sc2CoRh", "space_group": "P4/mmm", "share_of_atoms": 0.429, "formation_energy_eV_per_atom": -0.689, "structure_is_from": "Alexandria"}, {"formula": "ScCo", "space_group": "Pm-3m", "share_of_atoms": 0.036, "formation_energy_eV_per_atom": -0.295, "structure_is_from": "the Materials Project"}], "energy_above_that_mixture_meV_per_atom": 38}, "notes_on_the_results": {"notes": ["The magnetic order is undecided, since the lowest states are too close to rank with confidence."]}, "run_times": {"relaxation_and_ground_state": ["The learned potential PET-OMat, first guess at the structure, which DFT may not use (16 atoms): 12 s on 4 vCPUs (AMD EPYC).", "r²SCAN single point, 2 runs (16 atoms): 24 s (168 k-points, light settings) and 32 s (40 k-points, spin-polarised) on 4 vCPUs (AMD EPYC).", "r²SCAN single point, 15 runs (spin-polarised): from 18 s (16 atoms, 168 k-points, light settings) to 2.0 min (32 atoms, 144 k-points) on 16 vCPUs (AMD EPYC), summing to 11 min.", "r²SCAN relaxation, 3 runs (spin-polarised): from 36 s (16 atoms, 140 k-points, 5 steps) to 2.7 min (32 atoms, 144 k-points, 4 steps) on 16 vCPUs (AMD EPYC), summing to 5.2 min.", "r²SCAN single point with band energies (32 atoms, 144 k-points, bands at 91 k-points, spin-polarised): 3.3 min on 16 vCPUs (AMD EPYC).", "Together these used 5.3 vCPU-hours."]}}